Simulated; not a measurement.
{"formula": "Al4CO4", "space_group": "Cmc2_1", "property": "point defect", "of": {"defect": "interstitial O"}, "method": {"name": "r²SCAN supercell at one k-point, searched from several starting structures in PBEsol, corrected for its size, and set against HSE06's band edges", "program": "VASP 6.6.1, with our DFT code for the band edges and the permittivity, and pydefect 0.10.1 for the correction", "known_error": "This sort of defect wasn't checked systematically, but donors' levels deeper than 0.1 eV were 0.4 eV from measured ones on average, and anion vacancies' 0.6 eV; formation energies were 0.5 eV off for Schottky and Frenkel pairs, nearly all in halides, and a like calculation of neutral oxygen vacancies was 0.8 eV off."}, "notes": ["Charges from +2 to −2 were calculated, in a supercell of 72 atoms whose images lie 10.3 Å apart. There, at one mean-value k-point, away from Γ, VASP relaxed 16 defect structures with PBEsol, and then, with r²SCAN, the best at each charge that the defect held. A relaxation stops, often at its first step in the second functional, once it is predicted to gain under 4 meV more in the first or 8 meV in the second, and that gain is counted. One that runs out of steps may have up to 50 meV left. The size correction (after Kumagai and Oba) uses a static permittivity of 5.7 to 6.3 by axis.", "O₂ is taken as no richer than at 1000 K and 1 bar, and all else is at 0 K.", "Each charge's spin was chosen in PBEsol, at a k-point that splits degenerate levels, so a higher one may be the true one. Only its likeliest places were calculated, so a lower one may have been missed. Only the nearest neighbours are listed, so longer bonds may be left out. HSE06 often makes so wide a gap too narrow, by a few tenths of an eV or, in the widest, by over 2 eV, so levels may lie further from one edge or both than is given, and one just inside the true gap may be missed. The edges' error also passes into the formation energies of charged states, and of those with a shallow or localised carrier.", "The remaining notes are on the crystal's structure and ground state.", "The gap in r²SCAN is typically 20 to 30% too narrow, by our tests."], "caution": "Some of these results are doubtful; see the notes after them.", "structure": {"cell": {"a": 5.738, "b": 8.539, "c": 9.095}, "sites": [["Al", "4a", 0, 0.0619, 0], ["Al", "4a", 0, 0.3986, 0.0804], ["Al", "8b", 0.2288, 0.3359, 0.7904], ["C", "4a", 0, 0.1952, 0.1747], ["O", "4a", 0, 0.1952, 0.8448], ["O", "4a", 0, 0.4418, 0.7008], ["O", "8b", 0.2449, 0.0652, 0.4661]], "relaxed_in": "r²SCAN", "starting_structure": "a measured one from the Crystallography Open Database"}, "values": {"host_band_gap_eV": 5.18, "stable_charges": [0, -2], "further_charges_may_be_stable": true, "transition_levels": [{"charges": "0/-2", "above_valence_band_eV": 3.49, "below_conduction_band_eV": 1.69}], "formation_energy_with_fermi_level_at_valence_band_top_eV": {"0": 4.59, "-1": 8.21, "-2": 11.58}, "formation_energy_with_fermi_level_in_mid_gap_eV": 4.59, "growth_for_these_energies": {"favours_the_defect": "most", "chemical_potentials_from_elements_at_0_K_eV": {"O": -5.25}, "in_equilibrium_with": ["elemental C", "solid Al₂O₃ from the Materials Project"]}, "opposite_growth": {"chemical_potentials_from_elements_at_0_K_eV": {"O": -5.52}, "in_equilibrium_with": ["elemental Al", "solid Al₄C₃ from the Materials Project"], "adds_to_formation_energy_eV": 0.27}, "capture_of_a_carrier": {"charge_before": -2, "captures": "hole", "zero_phonon_line_eV": 3.37, "relaxation_energy_eV": 1.4, "mean_phonon_energy_meV": null, "huang_rhys_factor": null, "classical_barrier_to_nonradiative_capture_eV": null, "emission_peak_if_radiative_eV": 1.96, "emission_width_at_300_K_eV": 0.71}}, "ground_state": {"method": "r²SCAN", "program": "our DFT code", "energy_above_hull_meV_per_atom": 0, "magnetic_order": "none"}, "notes_on_the_results": {"notes": ["Aligned by the mean electrostatic potential, HSE06's valence-band top lies 0.62 eV below r²SCAN's, and its conduction-band bottom 0.22 eV above r²SCAN's, whose gap is 4.35 eV with the supercell's settings. Unless it is said below, a deep level stays put while those edges move, so its depth changes by that edge's shift.", "The level (0/−2) takes more than one electron at once (negative U), and there the charge −1 lies 0.13 eV higher.", "At a charge of −2, it has 4 Al at 1.90 to 2.11 Å. At a charge of 0, it has 1 C at 1.59 Å and 2 Al at 1.81 Å. At a charge of +1, with one unpaired electron and 71% of the atoms' spin on one C, it has 1 C at 1.46 Å and 2 Al at 1.75 Å. At a charge of +2, it has 1 C at 1.36 Å.", "From its element at 0 K, whatever else that would form, it costs 5.25 eV less.", "At a charge of −2 the defect can capture a hole from the valence-band top, which frees 3.37 eV. The atoms then rearrange, by 12.4 amu^½ Å in mass-weighted distance, and give 1.40 eV to phonons, so the emission peaks at 1.96 eV. Of that relaxation, 0.22 eV is the correction for the cell's size, mostly for the ions' polarisation beyond it. The motion and its forces are only those within the cell. An atom moves by 1.5 Å or more, so that distance is too long if a like site lies nearer. By the forces that set off that motion, the phonons' mean energy is 46 meV, and so the Huang–Rhys factor is 31. That makes the band 0.60 eV wide at half its height in the cold, and 0.71 eV at 300 K. The two states' parabolas cross 0.69 eV up, which is the classical barrier to capture without light. Any error in HSE06's gap passes into these energies. This capture is at the level (−1/−2), 3.37 eV above the valence-band top and 1.82 eV below the conduction-band bottom. That isn't among the levels above, since the state at a charge of −1 misses being stable by 0.13 eV where it comes nearest. In that state, with one unpaired electron and 86% of the atoms' spin on one O and one C, it has 2 Al at 1.86 Å and 1 C at 2.26 Å. One pair of parabolas doesn't describe so long a move, so the phonons' energy, the Huang–Rhys factor and the barrier can't be trusted. The hole is taken from its band's edge, though by this method it first traps itself in this crystal, by 0.84 eV, which would lower the zero-phonon line by as much. In our tests in GaN, this method's emission peaks were 0.15 to 0.9 eV too low.", "At a charge of +1, but for the move of the valence-band top to HSE06's, holes are bound hardly more deeply than in the perfect crystal, if at all, and may lie on the host. So that charge isn't counted. Whether a charge more positive than 0 is stable isn't known, since that turns on an energy that this method can't give.", "These numbers aren't settled, and are only for information. With the Fermi level at the valence-band top, the formation energy came out at 2.97 eV at a charge of +2 and 3.07 eV at +1. Counted from the valence-band top, the runs put the level (+2/+1) at 0.10 eV and the level (+1/0) at 1.52 eV."]}, "run_times": {"this_property": ["Our DFT code, r²SCAN single point (18 atoms, 48 k-points): 21 s on 4 vCPUs (Intel Xeon).", "Our DFT code, HSE06 single point with band energies (18 atoms, 32 k-points, bands at 2 k-points): 55 s on 16 vCPUs (Intel Xeon).", "Our DFT code, r²SCAN single point with band energies (18 atoms, 108 k-points, bands at 4 k-points): 9 s on 4 vCPUs (AMD EPYC).", "Our DFT code, r²SCAN DFPT Γ-point phonons, permittivity and Born charges with their ground state (18 atoms, 48 k-points, further k-points of its own for the field's response): 18 s on 16 vCPUs (AMD EPYC).", "pydefect, finite-size charge corrections, 17 runs: 2 to 3 s each on 4 vCPUs (AMD EPYC), summing to 49 s.", "Its runs, timed or not, include those on the perfect crystal, and any on an element, but not those behind its hull of competing phases."]}}